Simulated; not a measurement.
{"formula": "Fe2Al3", "space_group": "I4/mmm", "property": "electron–phonon coupling and superconductivity", "method": {"name": "An attempt at harmonic phonons and their coupling to the electrons by linear response in r²SCAN, without spin–orbit coupling, and then at the isotropic Eliashberg equations, with an assumed μ* of 0.13, the conventional value (arXiv:cond-mat/9604124), which we take at the phonons' root mean square energy", "program": "dft", "known_error": "In our tests on 39 superconductors it gave 0.3 to 5.5 times the measured transition temperature, and typically 1.3 times, on 20 its λ was typically 1.5 times the value inferred from experiment, and a few metals that hardly superconduct, or don't, got transitions of up to 12 K."}, "notes": ["The remaining notes are on the crystal's structure and ground state.", "r²SCAN puts the magnetic metals Cr, Fe and Co too low in energy beside many of their compounds, so one that has been made can seem unstable, most of all where that element is among its competing phases.", "r²SCAN can give a metal moments that are too large, or that the real one lacks, and can choose the wrong order."], "caution": "Some of these results are doubtful; see the notes after them.", "values": {"electron_phonon_coupling_lambda": null, "superconducting_temperature_K": null}, "structure": {"cell": {"a": 2.956, "c": 14.215}, "sites": [["Fe", "4e", 0, 0, 0.3987], ["Al", "2a", 0, 0, 0], ["Al", "4e", 0, 0, 0.1894]], "relaxed_in": "r²SCAN", "starting_structure": "a calculated one from the Alexandria database"}, "ground_state": {"method": "r²SCAN", "program": "dft", "energy_above_hull_meV_per_atom": 56, "magnetic_order": "antiferromagnetic"}, "notes_on_the_results": {"notes": ["No value is given. The ground state has moments, which a run in PBEsol didn't keep, and this calculation is of the crystal without them.", "Its Fermi surface has features that are too fine for the mesh. There were 2 runs, in which the phonons' mesh, the k-points and the Fermi surface's mesh stood for supercells of the following widths. At 13, 38 and 100 Å, the Fermi surface wasn't well resolved, and λ was 0.19. At 13, 38 and 150 Å, the same happened. No larger mesh was tried, by our limits on a calculation's memory and time. The run's numbers follow all the same. They may be far off.", "The DFT code relaxed the crystal again in r²SCAN, where its volume is 2.6% smaller. Linear response gave its harmonic phonons and their coupling to the electrons, on a mesh that stands for a supercell 13 Å wide. The electrons' smearing of 0.4 eV, with which the phonons were calculated, can hide a weak charge-density wave. For the sums over the Fermi surface, the phonons and their coupling were interpolated onto a much denser mesh.", "Coupling: λ = 0.19, with 0.60 states per eV per atom at r²SCAN's Fermi level. The phonons that couple have a logarithmic mean of 25.2 meV and a root mean square of 29.4 meV, so λ⟨ω²⟩ = 168 meV². That product goes inversely as the mass of the atoms that move, so it weighs light atoms most, and compares the strength of scattering only between crystals of like masses. The highest phonon is 54.3 meV.", "Phonons under 25.0 meV give half of λ. By wavevector, the 35% of the zone that couples most strongly gives half. The three lowest of the 15 branches give 46%. By the atoms that move, Fe gives 0.11 and Al gives 0.09.", "Transition: the isotropic Eliashberg equations give none down to 0.1 K with an assumed repulsion of μ* = 0.13, or even 0.10.", "The coupling makes the electrons 1 + λ = 1.19 times as heavy, and with that their heat capacity over the temperature is γ = 8.41 mJ/(mol K²) per formula unit. The bands alone give a plasma energy of E = 3.5 eV and a Fermi speed of v = 0.31 × 10⁶ m/s, in the mean over directions. With no isotropic transition, no gap, penetration depth or coherence length is given.", "With an eighth of the points on the mesh for the Fermi surface, λ comes out within 1%. The density of states on the mesh for the Fermi surface is 11% below the converged one, so λ is probably about as much too low. The figure that is given for the states at the Fermi level is the converged one, and not the mesh's. These numbers are from the run at 13, 38 and 150 Å. The phonons were calculated directly at none of the wavevectors that would double the primitive cell, so an instability there could be missed."]}, "run_times": {"this_property": ["r²SCAN single point, 2 runs (5 atoms): 6 s (144 k-points) and 9 s (1,600 k-points) on 4 vCPUs (AMD EPYC).", "r²SCAN relaxation (5 atoms, 675 k-points, 6 steps): 11 s on 4 vCPUs (AMD EPYC).", "r²SCAN DFPT electron–phonon coupling with its ground state, Boltzmann resistivity and Eliashberg equations (5 atoms, 675 k-points, 25-point q-mesh, 12,800-point fine k- and q-mesh): 29 min on 16 vCPUs (AMD EPYC).", "r²SCAN DFPT electron–phonon coupling with its ground state, Boltzmann resistivity and Eliashberg equations (5 atoms, 675 k-points, 25-point q-mesh, 43,200-point fine k- and q-mesh): 30 min on 60 vCPUs (Intel Xeon).", "Together these used 38 vCPU-hours."]}}